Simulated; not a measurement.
{"formula": "ScTi", "space_group": "Pmmn", "property": "relaxed structure and formation energy", "method": {"name": "r²SCAN", "program": "dft", "known_error": "On alloys and other crystals with few anions or none in our tests, it missed measured formation enthalpies by 0.05 eV per atom and volumes by 1.5% on average. Its competing phases and elements may have used any of our builds. Put on one zero, their energies agreed within 0.13 meV per atom in nine of ten, but about one magnetic run in fifty ended in another state."}, "notes": ["A learned potential took the relaxation's first steps, and DFT finished it. No distortion of lower symmetry was looked for, except any that an order of spins or orbitals brings, so the crystal may be unstable against one.", "The hull is built from a list of measured and predicted phases of these elements, in the same method. Most of those were relaxed by a learned potential and then loosely by DFT, which in a few left the potential's cell as it was.", "In our tests the cohesive energies of 22 transition metals missed by 0.4 eV per atom on average, and a compound carries its elements' errors in proportion.", "The states at the Fermi level are averaged over about 0.1 eV.", "A label such as Sc1 counts that element's sites, in the structure's order.", "The formation energy is relative to hcp Sc (ferromagnetic in r²SCAN, unlike the real metal; the moments lower that metal by about 40 meV per Sc atom) and ω-Ti (lower in r²SCAN than its usual form).", "r²SCAN can give a metal moments that are too large, or that the real one lacks, and can choose the wrong order."], "caution": "Some of these results are doubtful; see the notes after them.", "values": {"formation_energy_eV_per_atom": 0.078, "energy_above_hull_meV_per_atom": 78, "cohesive_energy_eV_per_atom": 4.28, "band_gap_eV": 0.0, "states_at_fermi_level_per_eV_per_atom": 0.92, "unenhanced_sommerfeld_coefficient_mJ_per_K2_per_mol_of_atoms": 2.16, "density_g_per_cm3": 3.69, "volume_Å3_per_atom": 20.87, "magnetic_order": "antiferromagnetic", "kind_of_order_is_decided_in_this_method": true, "net_moment_μB_per_formula_unit": 0.0, "dimensions_of_bonding": 3, "is_polar": false, "nearest_neighbours_Å": {"Ti–Ti": 2.84, "Sc–Sc": 3.07, "Sc–Ti": 3.07}, "neighbours": {"Sc1": "10 Sc at 3.07 to 3.43 Å and 2 Ti at 3.21 Å [anticuboctahedron]", "Sc2": "6 Ti (4 at 3.07 and 2 at 3.08 Å) and 6 Sc (2 at 3.07, 2 at 3.11 and 2 at 3.43 Å) [anticuboctahedron]", "Ti1": "10 Ti (2 at 2.84, 6 at 2.99 and 2 at 3.11 Å) and 2 Sc at 3.08 Å [anticuboctahedron]", "Ti2": "6 Ti (2 at 2.84, 2 at 2.99 and 2 at 3.11 Å) and 6 Sc (4 at 3.07 and 2 at 3.21 Å) [anticuboctahedron]"}, "lowest_mixture_of_other_formulas": [{"formula": "Sc", "share_of_atoms": 0.5}, {"formula": "Ti", "share_of_atoms": 0.5}], "energy_above_that_mixture_meV_per_atom": 78}, "structure": {"origin_choice": 2, "cell": {"a": 3.112, "b": 4.921, "c": 10.904}, "sites": [["Sc", "2a", 0.25, 0.25, 0.0559], ["Sc", "2b", 0.25, 0.75, 0.2246], ["Ti", "2a", 0.25, 0.25, 0.5314], ["Ti", "2b", 0.25, 0.75, 0.687]], "relaxed_in": "r²SCAN", "before_relaxation": {"source": "a calculated one from the Open Quantum Materials Database", "space_group": "Pmmn", "origin_choice": 2, "cell": {"a": 3.069, "b": 4.848, "c": 10.791}, "sites": [["Sc", "2a", 0.25, 0.25, 0.0548], ["Sc", "2b", 0.25, 0.75, 0.2242], ["Ti", "2a", 0.25, 0.25, 0.5323], ["Ti", "2b", 0.25, 0.75, 0.6859]]}}, "notes_on_the_results": {"notes": ["Another structure of this formula, one from OQMD in space group Pbcm, lies 23 meV per atom below the crystal. That structure has a formation energy of 0.055 eV per atom and 21.2 Å³ per atom, and is listed with 8 atoms in its primitive cell. On its own mesh of k-points, that structure's gap is zero in r²SCAN.", "In its magnetic order, a distortion shifts atoms by up to 0.02 Å, which is averaged out in the structure that is given."]}, "run_times": {"relaxation_and_ground_state": ["The learned potential PET-MAD, first guess at the structure, which DFT may not use (8 atoms): 13 s on 4 vCPUs (AMD EPYC).", "r²SCAN single point, 23 runs (8 atoms): from 17 s (264 k-points, light settings) to 4.5 min (264 k-points, spin-polarised, light settings) on 4 vCPUs (Intel Xeon), summing to 40 min.", "r²SCAN single point, 20 runs (spin-polarised): from 12 s (16 atoms, 128 k-points, light settings) to 95 s (16 atoms, 147 k-points, light settings) on 16 vCPUs, summing to 13 min.", "r²SCAN relaxation, 2 runs (spin-polarised, 6 steps): 46 s (16 atoms, 120 k-points) and 50 s (8 atoms, 240 k-points) on 16 vCPUs (Intel Xeon).", "r²SCAN single point, 5 runs (16 atoms, spin-polarised, light settings): from 83 s to 1.9 min (both of those: 132 k-points) on 16 vCPUs (Intel Xeon), summing to 8.1 min.", "r²SCAN single point with band energies (16 atoms, 288 k-points, bands at 220 k-points, spin-polarised): 2.4 min on 16 vCPUs (Intel Xeon).", "Together these used 9.3 vCPU-hours."]}}